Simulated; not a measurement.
{"reaction": "InMe3(SMe2) → InMe3 + Me2S", "what": "Loss of SMe2 from (dimethyl sulfide)trimethylindium as a neutral molecule, in the gas", "ligands": {"Me": "methyl", "SMe2": "dimethyl sulfide"}, "about": "Each species is calculated as one uncharged molecule in vacuum, in its lowest form found, whatever its form in a real solid, liquid or vapour. Molecules are chosen to fill series, and some have never been made.", "series": ["Loss of SMe2 from MMe3(SMe2) as a neutral molecule, in the gas", "Loss of L from InMe3L as a neutral molecule, in the gas", "Loss of SMe2 from In(SMe2)Z3 as a neutral molecule, in the gas"], "method": {"program": "The DFT code, in Gaussian basis sets, with all electrons and scalar relativity (X2C).", "structures": "Shapes, conformers and spins were searched with the learned potential OrbMol-v2. The lowest few of each spin were then relaxed in PBE0-D3(BJ), which also gave the harmonic vibrations. That used x2c-TZVPPall on C and H, and the energies' basis on other atoms.", "energies": "Single points on those structures, each with a search for lower electronic states, in x2c-TZVPPall (quadruple zeta from K on) with added diffuse functions, and with no counterpoise correction. Open shells are unrestricted, and so is a singlet where that lowers it. Each species has the spin that is lowest in ωB97M-V, which is the main method. ωB97M(2) is a double hybrid.", "CCSD(T)": "On restricted Hartree–Fock orbitals, in x2c-TZVPPall, plus MP2's change on going to x2c-QZVPPall with added diffuse functions. Hf to Hg instead have cc-pwCVTZ-PP and cc-pwCVQZ-PP, with core potentials. The valence is correlated, with any shells just under it, and the rest is frozen. It isn't extrapolated to a complete basis.", "thermal_terms": "An ideal gas at 1 bar, of rigid rotors with PBE0-D3(BJ)'s unscaled harmonic vibrations. The entropy of modes under about 100 cm⁻¹ is damped by Grimme's formula. Only one conformer counts, so entropies and free energies of floppy molecules are rough. All the methods share these terms, and the spin–orbit shift.", "charges_and_bond_orders": "Intrinsic charges and spin populations come from the DFT code's own form of intrinsic atomic orbitals, and bond orders are Wiberg–Mayer indices in similar orbitals.", "spin_orbit_coupling": "Its shift is that of self-consistent two-component PBE0, in a triple-zeta basis with spin–orbit core potentials on heavy atoms. A light degenerate radical has its first-order lowering instead, and a free F, Cl or Br atom has its hydride's shift plus that lowering (an atom's from the DFT code's built-in PBE atom)."}, "check_against_measurements": "On 25 measured binding enthalpies of neutral ligands (mostly CO on transition metals, and amines and ethers on group 13), ωB97M-V is off by a mean of 13 kJ/mol (12%), and misses the marks that were set beforehand. Its changes between like molecules are 52% off, and 23 of the 27 clear ones have the right sign. The other methods' mean errors are PBE0-D3(BJ) 14% (a miss), r²SCAN-D4 17% (a miss), ωB97M(2) 27% (a miss), CCSD(T) 9.9% on 18. CCSD(T)'s leaves out 2 cases with a free Cu atom or opposed spins, withheld by a rule made after this check showed that such values can be far off.", "check_of_the_search": "Of 139 random reactions that were searched again, with 2.5 times the effort and other random starts, 0 of 263 species and 2 of 32 saddles came out over 4 kJ/mol lower. The largest fall in a barrier was 41 kJ/mol (13%). The reaction enthalpies moved by a mean of 0.1 kJ/mol (0.04%). That leaves out 1 whose repeat hadn't ended.", "products_less_reactants": {"enthalpy_at_298_K_kJ_per_mol": {"ωB97M-V": 54.0, "PBE0-D3(BJ)": 55.3, "r²SCAN-D4": 56.7, "ωB97M(2)": 55.3, "CCSD(T)": 55.4}, "agreement": "The 5 values agree on its sign. They span 3 kJ/mol, or 5% of ωB97M-V's.", "its_parts_kJ_per_mol": {"ωB97M-V electronic energy": 59.8, "spin–orbit shift": -0.1, "PBE0-D3(BJ) zero-point energy": -5.0, "heating to 298 K": -0.7}, "PBE0-D3(BJ)_entropy_at_298_K_J_per_mol_K": 149, "ωB97M-V_Gibbs_energy_at_1_bar_kJ_per_mol": {"298 K": 10, "500 K": -22, "700 K": -52}, "D3(BJ)_dispersion's_part_of_PBE0's_value_kJ_per_mol": 18.3}, "the_broken_bond_in_PBE0-D3(BJ)": {"ligand": "SMe2", "distances_Å": {"In–S": 2.789}, "bond_order": 0.38, "relaxed_force_constant_N_per_m": 37, "ligand's_intrinsic_charge_e": 0.24, "ligand's_Bader_charge_e": 0.1, "electronic_energy_to_part_the_unrelaxed_fragments_kJ_per_mol": 68, "their_relaxation_afterwards_kJ_per_mol": {"the rest": -6, "the ligand": -1}}, "ceilings_on_the_rate": {"method": "A rough ceiling, as no path was searched: the equilibrium constant, times the rate at which the two products would rejoin if every collision of hard spheres 5 Å across did so, and at most kT/h. A barrier to rejoining, a change of spin or the need to line up makes the real rate lower, perhaps by powers of ten. It's the forward rate alone, in the high-pressure limit, so a small molecule at a reactor's pressure can be far slower, and a surface far faster. The rates aren't checked against measurements, and an error of 10 kJ/mol changes one 8-fold at 300 °C. The methods share their entropies, whose error can be tenfold too, and isn't in the spread.", "200 °C": {"log10_of_the_rate_per_s": {"ωB97M-V": 11.7, "PBE0-D3(BJ)": 11.6, "r²SCAN-D4": 11.4, "ωB97M(2)": 11.6, "CCSD(T)": 11.5}, "spread_across_methods_in_powers_of_ten": 0.3, "in_ωB97M-V": {"set_by": "the products' parting", "ΔH_kJ_per_mol": 51, "log10_of_the_prefactor_of_exp(−ΔH/RT)_per_s": 17.4}}, "300 °C": {"log10_of_the_rate_per_s": {"ωB97M-V": 12.7, "PBE0-D3(BJ)": 12.6, "r²SCAN-D4": 12.5, "ωB97M(2)": 12.6, "CCSD(T)": 12.6}, "spread_across_methods_in_powers_of_ten": 0.2, "in_ωB97M-V": {"set_by": "the products' parting", "ΔH_kJ_per_mol": 50, "log10_of_the_prefactor_of_exp(−ΔH/RT)_per_s": 17.2}}, "400 °C": "In every method it's at the cap that kT/h sets, 10^13.1 per s, so the energies don't limit it."}, "species": [{"species": "InMe3(SMe2)", "name": "(dimethyl sulfide)trimethylindium", "formula": "C5H15InS", "spin": "singlet", "starts_relaxed": {"by the learned potential": 40, "by DFT, until clearly higher": 2}, "in_PBE0-D3(BJ)": {"bonds_to_the_centre": [{"ligand": "Me", "count": 3, "distances_Å": {"In–C": 2.178}, "bond_order": 0.83, "relaxed_force_constant_N_per_m": 176, "ligand's_intrinsic_charge_e": -0.36}, {"ligand": "SMe2", "count": 1, "distances_Å": {"In–S": 2.789}, "bond_order": 0.38, "relaxed_force_constant_N_per_m": 37, "ligand's_intrinsic_charge_e": 0.24}], "angles_degrees": {"C–In–C": [118, 119, 120], "C–In–S": [94, 96, 98]}, "centre's_charge_e": {"intrinsic": 0.85, "Bader": 1.24}, "dipole_moment_D": 3.55, "highest_filled_level_eV": -6.55, "orbital_gap_eV": 6.15, "zero_point_energy_kJ_per_mol": 480.1, "entropy_at_298_K_J_per_mol_K": 513, "strongest_harmonic_infrared_bands_[cm⁻¹,km/mol]": [[488, 44], [698, 111], [717, 99], [3042, 79], [3131, 58]], "atoms_Å": "In 0.000 0.000 0.000; C -1.339 -1.707 0.193; H -1.873 -1.872 -0.745; H -2.086 -1.533 0.971; H -0.791 -2.620 0.431; C -0.802 1.998 -0.294; H -1.682 2.162 0.329; H -0.059 2.762 -0.059; H -1.098 2.131 -1.337; C 2.071 -0.389 -0.572; H 2.684 0.513 -0.520; H 2.102 -0.750 -1.602; H 2.531 -1.160 0.052; C 2.080 1.030 2.762; S 0.487 0.200 2.739; C 0.999 -1.491 3.057; H 1.897 2.076 2.520; H 2.745 0.599 2.016; H 2.523 0.964 3.755; H 1.709 -1.826 2.301; H 1.436 -1.572 4.052; H 0.103 -2.108 3.003"}}, {"species": "InMe3", "name": "trimethylindium (TMIn)", "formula": "C3H9In", "spin": "singlet", "starts_relaxed": {"by the learned potential": 16, "by DFT, until clearly higher": 1}, "in_PBE0-D3(BJ)": {"bonds_to_the_centre": [{"ligand": "Me", "count": 3, "distances_Å": {"In–C": 2.163}, "bond_order": 0.84, "relaxed_force_constant_N_per_m": 185, "ligand's_intrinsic_charge_e": -0.34}], "angles_degrees": {"C–In–C": [119, 120, 121]}, "centre's_charge_e": {"intrinsic": 1.01, "Bader": 1.24}, "dipole_moment_D": 0.01, "highest_filled_level_eV": -7.01, "orbital_gap_eV": 6.14, "zero_point_energy_kJ_per_mol": 276.3, "entropy_at_298_K_J_per_mol_K": 379, "strongest_harmonic_infrared_bands_[cm⁻¹,km/mol]": [[504, 98], [710, 58], [732, 129], [3048, 50], [3151, 37]], "atoms_Å": "In 0.000 0.000 0.000; C -2.082 -0.588 -0.001; H -2.201 -1.500 0.588; H -2.418 -0.807 -1.016; H -2.722 0.183 0.427; C 0.680 1.683 1.179; H -0.148 2.204 1.658; H 1.224 2.389 0.549; H 1.369 1.337 1.953; C 1.444 -1.121 -1.160; H 2.089 -1.691 -0.488; H 0.962 -1.818 -1.846; H 2.083 -0.446 -1.732"}}, {"species": "Me2S", "name": "dimethyl sulfide", "formula": "C2H6S", "smiles": "CSC", "spin": "singlet"}], "run_times": ["search over shapes, conformers and spins, with the learned potential OrbMol-v2, 3 runs (9 to 22 atoms): 14 to 179 s each on 4 vCPUs (AMD EPYC).", "PBE0-D3(BJ) relaxations and vibrations, in the DFT code (22 atoms): 268 s on 8 vCPUs (AMD EPYC).", "single points in four functionals, with PBE0's charges and bond orders, in the DFT code (22 atoms): 178 s on 8 vCPUs (AMD EPYC).", "PBE0-D3(BJ) relaxations and vibrations, in the DFT code, 2 runs (9 to 13 atoms): 12 to 58 s each on 4 vCPUs (AMD EPYC).", "single points in four functionals, with PBE0's charges and bond orders, in the DFT code, 2 runs (9 to 13 atoms): 29 to 92 s each on 4 vCPUs (AMD EPYC).", "PBE0 single points without and with spin–orbit coupling, in the DFT code (22 atoms): 14 s on 8 vCPUs (AMD EPYC).", "CCSD(T) in a triple-zeta basis, and MP2 in a quadruple-zeta one, in the DFT code (22 atoms): 277 s on 32 vCPUs (AMD EPYC).", "PBE0 single points without and with spin–orbit coupling, in the DFT code, 2 runs (9 to 13 atoms): 4 to 5 s each on 4 vCPUs (AMD EPYC).", "CCSD(T) in a triple-zeta basis, and MP2 in a quadruple-zeta one, in the DFT code (13 atoms): 23 s on 16 vCPUs (AMD EPYC).", "CCSD(T) in a triple-zeta basis, and MP2 in a quadruple-zeta one, in the DFT code (9 atoms): 10 s on 8 vCPUs (AMD EPYC).", "PBE0-D3(BJ) single points of the two unrelaxed fragments, in the DFT code (13 atoms): 11 s on 8 vCPUs (AMD EPYC)."]}